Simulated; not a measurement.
{"formula": "C14H14ClN3O", "space_group": "P-1", "property": "spin–orbit splittings at the band edges", "method": {"name": "r²SCAN with spin–orbit coupling", "program": "dft", "known_error": "In our tests on 11 semiconductors with no atom heavier than tellurium, r²SCAN's split-off energies were typically 5% under the measured ones (in Carrier and Wei, arXiv:cond-mat/0403409), while its gaps are usually too narrow, and its spin splittings have had only one test against measurement (Sakano et al., arXiv:1205.3005)."}, "notes": ["The bands, and so the gap, were made self-consistent with spin–orbit coupling, with no atom moved.", "The crystal has an inversion, which with time reversal keeps every level twofold, so no band's spins are split.", "Coordinates of k are in the reciprocal axes of the conventional cell.", "The remaining notes are on the crystal's structure and ground state.", "In a crystal of molecules, the gap in r²SCAN+rVV10 was typically 35 to 45% narrower than by G₀W₀ in our tests."], "structure": {"cell": {"a": 7.628, "b": 8.016, "c": 10.443, "alpha": 84.29, "beta": 81.21, "gamma": 85.9}, "sites": [["C", "2i", 0.0152, 0.235, 0.0401], ["C", "2i", 0.0729, 0.1179, 0.1345], ["C", "2i", 0.1386, 0.3279, 0.9558], ["C", "2i", 0.1217, 0.6722, 0.2997], ["C", "2i", 0.1464, 0.4979, 0.2982], ["C", "2i", 0.1644, 0.7543, 0.4014], ["C", "2i", 0.213, 0.398, 0.399], ["C", "2i", 0.2316, 0.6549, 0.5007], ["C", "2i", 0.2527, 0.0957, 0.1448], ["C", "2i", 0.2541, 0.48, 0.5001], ["C", "2i", 0.3193, 0.3053, 0.9626], ["C", "2i", 0.3347, 0.5517, 0.6822], ["C", "2i", 0.375, 0.1886, 0.059], ["C", "2i", 0.4576, 0.3922, 0.8647], ["H", "2i", -0.0228, 0.0433, 0.1991], ["H", "2i", 0.0942, 0.4199, 0.8826], ["H", "2i", 0.1246, 0.7487, 0.9697], ["H", "2i", 0.0688, 0.746, 0.2201], ["H", "2i", 0.1142, 0.4373, 0.2171], ["H", "2i", 0.1449, 0.8892, 0.4036], ["H", "2i", 0.2319, 0.2628, 0.3982], ["H", "2i", 0.3004, 0.8139, 0.6392], ["H", "2i", 0.3014, 0.0049, 0.217], ["H", "2i", 0.3373, 0.2948, 0.6464], ["H", "2i", 0.3952, 0.6544, 0.8374], ["H", "2i", 0.4229, 0.9185, 0.8657], ["H", "2i", 0.4323, 0.5747, 0.089], ["H", "2i", 0.517, 0.3053, 0.7934], ["O", "2i", 0.4468, 0.8307, 0.9358], ["N", "2i", 0.2832, 0.6947, 0.6151], ["N", "2i", 0.3192, 0.4203, 0.6145], ["N", "2i", 0.3913, 0.5448, 0.7965], ["Cl", "2i", 0.3654, 0.0395, 0.693]], "relaxed_in": "r²SCAN+rVV10", "starting_structure": "a measured one from the Crystallography Open Database"}, "values": {"r²SCAN_gap_without_the_coupling_eV": 3.72, "r²SCAN_gap_with_the_coupling_eV": 3.72, "valence_top_at": "zone-boundary point k = (0.5, 0, 0)", "conduction_bottom_at": "near k = (0.33, 0, −0.33)", "valence_spin_splitting_meV": 0, "valence_spin_splitting_coefficient_α_eV_Å": 0, "conduction_spin_splitting_meV": 0, "conduction_spin_splitting_coefficient_α_eV_Å": 0}, "ground_state": {"method": "r²SCAN+rVV10", "program": "dft", "energy_above_hull_meV_per_atom": 167, "magnetic_order": "none"}, "notes_on_the_results": {"notes": ["Without the coupling, neither edge is a threefold level that lies clear of the other bands, so no split-off energy is given.", "The remaining notes are on the crystal's structure and ground state.", "Its volume ends 6% smaller than in the measured structure from which it began. The calculation leaves out thermal and zero-point expansion."]}, "run_times": {"this_property": ["r²SCAN single point, 2 runs (66 atoms): 11 s (18 k-points) and 14 s (72 k-points) on 16 vCPUs.", "r²SCAN single point with band energies, 3 runs (66 atoms, 18 k-points): from 22 s (bands at 15 k-points) to 48 s (bands at 81 k-points) on 16 vCPUs (Intel Xeon), summing to 1.7 min.", "r²SCAN+SOC single point with band energies (66 atoms, 18 k-points, with a search for the band edges over many further k-points): 41 s on 16 vCPUs (Intel Xeon).", "Together these used 44 vCPU-minutes."]}}